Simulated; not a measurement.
{"formula": "CuNiAlF6", "space_group": "P-31c", "property": "band gap", "method": {"name": "HSE06, without phonons or spin–orbit coupling", "program": "dft", "known_error": "In our tests on 44 magnetic insulators of 3d metals, HSE06 missed the measured gap, mostly an edge of absorption, by 0.7 eV on average, and was usually too wide."}, "notes": ["HSE06's band edges were sought on its k-mesh, at points where the ground state's bands lie at or near their edges, and where its own levels pointed to a narrower gap. So a place that symmetry doesn't fix is usually taken from those bands, and is only rough.", "Excitations within a partly filled d shell can absorb light far below this gap.", "Coordinates of k are in the reciprocal axes of the conventional cell.", "The remaining notes are on the crystal's structure and ground state.", "r²SCAN+U can choose the wrong magnetic order, or give one to a crystal that really has none."], "caution": "The crystal's structure or ground state is in some doubt; see the notes after the results.", "values": {"band_gap_eV": 3.03, "gap_type": "indirect, but nearly direct", "valence_top_at": "near k = (0.33, 0.31, 0.35)", "conduction_bottom_at": "L", "least_direct_gap_eV": 3.05, "least_direct_gap_at": "M", "sizes_of_the_largest_moments_within_atomic_spheres_μB": {"Ni": 1.76}}, "structure": {"cell": {"a": 5.07, "c": 9.211}, "sites": [["Cu", "2b", 0, 0, 0], ["Ni", "2c", "1/3", "2/3", 0.25], ["Al", "2d", "2/3", "1/3", 0.25], ["F", "12i", 0.0292, 0.3767, 0.6402]], "relaxed_in": "r²SCAN+U (U = 2.4 eV on Ni)", "starting_structure": "a calculated one from the Alexandria database"}, "ground_state": {"method": "r²SCAN+U", "program": "dft", "energy_above_hull_meV_per_atom": 138, "band_gap_eV": 1.03, "magnetic_order": "antiferromagnetic", "kind_of_order_is_decided_in_this_method": false}, "notes_on_the_results": {"notes": ["The remaining notes are on the crystal's structure and ground state.", "The magnetic order is undecided, since the lowest states are too close to rank with confidence."]}, "run_times": {"this_property": ["HSE06 single point with band energies (18 atoms, 48 k-points, bands at 4 k-points, spin-polarised): 93 s on 16 vCPUs (AMD EPYC)."]}}